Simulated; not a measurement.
{"formula": "ZnSb2O4", "space_group": "P4_2/mbc", "property": "point defect", "of": {"defect": "interstitial Zn"}, "method": {"name": "HSE06 supercell at one k-point, with the atoms held where r²SCAN left them after a search in PBEsol, and corrected for its size", "program": "VASP 6.6.1, with our DFT code for the band gap and the permittivities, and pydefect 0.10.1 for the correction"}, "notes": ["Charges from +2 to 0 were calculated, in a supercell of 56 atoms whose images lie 10.4 Å apart. There, at one mean-value k-point, away from Γ, VASP relaxed seven defect structures with PBEsol, and then, with r²SCAN, the best at each charge that the defect held. A relaxation stops, often at its first step in the second functional, once it is predicted to gain under 4 meV more in the first or 8 meV in the second, and that gain is counted. One that runs out of steps may have up to 50 meV left. The size correction (after Kumagai and Oba) uses a static permittivity of 10.3 to 11.8 by axis.", "VASP then ran HSE06 on three of the defect's structures and on the perfect cell, with the atoms held. Those are the states that were stable in r²SCAN or might become so, and the hybrid hasn't tested any other charge. The valence-band top is the perfect cell's highest level, moved by r²SCAN's step from its k-point to the true top, and the gap of 3.6 eV is HSE06's by our DFT code. These values leave out spin–orbit coupling, which hardly changes the ground state's gap.", "Only its likeliest places were calculated, so a lower one may have been missed. Only the nearest neighbours are listed, so longer bonds may be left out.", "The remaining notes are on the crystal's structure and ground state.", "The gap in r²SCAN is typically 20 to 30% too narrow, by our tests."], "caution": "Some of these results are doubtful; see the notes after them.", "values": {"host_band_gap_eV": 3.63, "stable_charges": [2, 0], "further_charges_may_be_stable": true, "transition_levels": [{"charges": "+2/0", "above_valence_band_eV": 2.12, "below_conduction_band_eV": 1.5}]}, "structure": {"cell": {"a": 8.559, "c": 5.949}, "sites": [["Zn", "4d", 0, 0.5, 0.25], ["Sb", "8h", 0.1633, 0.1782, 0], ["O", "8g", 0.1806, 0.6806, 0.25], ["O", "8h", 0.138, 0.4043, 0]], "relaxed_in": "r²SCAN", "starting_structure": "a measured one from the Crystallography Open Database"}, "ground_state": {"method": "r²SCAN", "program": "our DFT code", "energy_above_hull_meV_per_atom": 0, "magnetic_order": "none"}, "notes_on_the_results": {"notes": ["As the Fermi level rises through the gap, the defect's charge goes from +2 to 0. (+2/0) lies 2.12 eV above the valence-band top and 1.50 eV below the conduction-band bottom. It takes more than one electron at once (negative U), and there the charge +1 lies 0.19 eV higher. No negative state was found to be stable in the gap.", "Counting from the valence-band top, the study from r²SCAN's energies, in the same gap, has (+2/0) at 2.02 eV.", "At a charge of +2, it has 3 O at 2.06 to 2.12 Å. At a charge of 0, it has 4 Sb at 2.73 Å and 4 O at 3.11 to 3.14 Å.", "No run was made at a negative charge, since the search stops where PBEsol shows no level of the defect's own for more electrons, so such a state isn't ruled out.", "HSE06 often makes so wide a gap too narrow, by a few tenths of an eV or, in the widest, by over 2 eV, so levels may lie further from one edge or both than is given, and one just inside the true gap may be missed.", "The remaining notes are on the crystal's structure and ground state.", "Learned potentials relaxed some other structures of this formula and put them higher, and DFT didn't calculate them, so one may still be lower."], "on_the_method": {"known_error": "This sort of defect wasn't checked systematically, but donors' levels deeper than 0.1 eV were 0.3 eV from measured ones on average, and anion vacancies' 0.5 eV."}}, "run_times": {"this_property": ["Our DFT code, r²SCAN single point (28 atoms, 24 k-points): 15 s on 4 vCPUs (AMD EPYC).", "Our DFT code, HSE06 single point with band energies (28 atoms, 16 k-points, bands at 2 k-points): 1.8 min on 16 vCPUs (AMD EPYC).", "Our DFT code, r²SCAN single point with band energies (28 atoms, 54 k-points, bands at 4 k-points): 21 s on 4 vCPUs (AMD EPYC).", "Our DFT code, r²SCAN DFPT Γ-point phonons, permittivity and Born charges with their ground state (28 atoms, 24 k-points, further k-points of its own for the field's response): 74 s on 16 vCPUs (AMD EPYC).", "pydefect, finite-size charge corrections, 9 runs: 2 to 3 s each on 4 vCPUs (AMD EPYC), summing to 21 s.", "Its runs, timed or not, include those on the perfect crystal, and the semilocal search for the defect's structures."]}}